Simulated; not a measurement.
{"formula": "KLiNp2Br8", "space_group": "P-1", "property": "relaxed structure and formation energy", "method": {"name": "r²SCAN+rVV10", "program": "dft", "known_error": "On compounds of Pa to Cm in our tests, with or without rVV10, it missed over 50 measured formation enthalpies by 0.07 to 0.08 eV per atom and 147 volumes by 2.2% on average."}, "notes": ["The values with spin–orbit coupling rest on a further run, with no atom moved and the spins started along c. All the others leave it out. With Pa to Cm we haven't tested the coupling's effect on the formation energy against measurement, and it can differ much between functionals and between programs.", "The hull is built from a list of measured and predicted phases of these elements, in the same method. Most of those were relaxed by a learned potential and then loosely by DFT, which in a few left the potential's cell as it was.", "In our tests the cohesive energies of Th to Cm missed by up to 1 eV per atom.", "A label such as Br1 counts that element's sites, in the structure's order.", "The formation energy is relative to bcc K, bcc Li, α-Np and solid Br₂.", "Our list of phases has no other structure of this formula, so none was compared.", "A partly filled 5f shell has several states in r²SCAN, and a calculation can end in one that is up to 0.1 eV per atom above the lowest, with another gap and another ranking of the magnetic orders.", "The moments on neptunium are the spins alone, without the orbital moment, which opposes the spin and is usually as large or larger. The real moments on neptunium, and their order, may be quite different, or they may vanish.", "Neptunium has no stable isotope, so this crystal is radioactive.", "With spin–orbit coupling a gap in r²SCAN+rVV10 is usually too narrow, so it needn't be nearer the real one than the gap without.", "r²SCAN+rVV10 can choose the wrong magnetic order, or give one to a crystal that really has none."], "caution": "Some of these results are doubtful; see the notes after them.", "values": {"formation_energy_eV_per_atom": -1.838, "energy_above_hull_meV_per_atom": 96, "cohesive_energy_eV_per_atom": 3.86, "band_gap_eV": 1.71, "gap_is_direct": true, "least_direct_gap_eV": 1.71, "density_g_per_cm3": 4.73, "volume_Å3_per_atom": 33.93, "magnetic_order": "ferromagnetic", "kind_of_order_is_decided_in_this_method": false, "net_moment_μB_per_formula_unit": 8.0, "formation_energy_with_spin_orbit_eV_per_atom": -1.797, "band_gap_with_spin_orbit_eV": 1.61, "dimensions_of_bonding": 3, "is_polar": false, "nearest_neighbours_Å": {"Li–Br": 2.69, "Np–Br": 2.84, "K–Br": 3.14}, "neighbours": {"K": "6 Br (2 at 3.14, 2 at 3.15 and 2 at 3.20 Å) [KBr₆ octahedron, angles 74 to 106°]", "Li": "6 Br (2 at 2.69, 2 at 2.71 and 2 at 3.03 Å) [LiBr₆ octahedron, uneven bonds]", "Np": "6 Br at 2.84 to 2.94 Å [NpBr₆ octahedron, angles 78 to 98°]", "Br1 and Br2": "1 Li at 2.69 to 2.71 Å, 1 Np at 2.84 to 2.85 Å and 1 K at 3.14 to 3.15 Å", "Br3": "2 Np at 2.92 and 2.93 Å and 1 Li at 3.03 Å", "Br4": "2 Np at 2.94 Å and 1 K at 3.20 Å"}, "lowest_mixture_of_other_formulas": [{"formula": "NpBr3", "space_group": "P6_3/m", "share_of_atoms": 0.5, "formation_energy_eV_per_atom": -1.952, "structure_is_from": "the Materials Project"}, {"formula": "K2NpBr5", "space_group": "Pnma", "share_of_atoms": 0.333, "formation_energy_eV_per_atom": -2.006, "structure_is_by_analogy": true}, {"formula": "LiBr", "space_group": "Fm-3m", "share_of_atoms": 0.167, "formation_energy_eV_per_atom": -1.736, "structure_is_from": "the Materials Project"}], "energy_above_that_mixture_meV_per_atom": 96}, "structure": {"cell": {"a": 6.629, "b": 6.952, "c": 8.855, "alpha": 90.44, "beta": 91.1, "gamma": 93.57}, "sites": [["K", "1a", 0, 0, 0], ["Li", "1b", 0, 0, 0.5], ["Np", "2i", 0.4997, 0.4993, 0.2587], ["Br", "2i", 0.2423, 0.1588, 0.288], ["Br", "2i", 0.2489, 0.1542, 0.722], ["Br", "2i", 0.2563, 0.6548, 0.4977], ["Br", "2i", 0.2675, 0.6332, 0.9974]], "relaxed_in": "r²SCAN+rVV10", "before_relaxation": {"source": "a calculated one from the Alexandria database", "space_group": "P-1", "cell": {"a": 6.933, "b": 7.207, "c": 8.895, "alpha": 90.54, "beta": 90.77, "gamma": 96.21}, "sites": [["K", "1a", 0, 0, 0], ["Li", "1b", 0, 0, 0.5], ["Np", "2i", 0.4993, 0.4993, 0.2579], ["Br", "2i", 0.2336, 0.1706, 0.2879], ["Br", "2i", 0.2376, 0.1684, 0.7208], ["Br", "2i", 0.2802, 0.6514, 0.4993], ["Br", "2i", 0.2901, 0.6405, 0.9988]]}}, "notes_on_the_results": {"notes": ["DFT reaches this structure both by itself and after a learned potential has taken the relaxation's first steps. No distortion of lower symmetry was looked for, except any that an order of spins or orbitals brings, so the crystal may be unstable against one.", "Through its 6 Br, Li shares corners with 8 Np. Through its 6 Br, Np shares edges with 2 Np, and corners with 4 Li. That count leaves out K.", "The magnetic order is undecided, since the lowest states are too close to rank with confidence.", "The gap depends on the order: in r²SCAN+rVV10 and on the same k-points, another state, with opposed spins and no net moment, has a gap that is 0.06 eV wider.", "The band gap is direct, at Γ. Both edges of the gap belong to the majority spin. r²SCAN puts the filled 5f levels of neptunium too high and the empty ones too low, so the real gap may be much wider than r²SCAN's, as it was by 1.5 to 2 eV in our tests of three dioxides."]}, "run_times": {"relaxation_and_ground_state": ["The learned potential PET-OMat, first guess at the structure, which DFT may not use (12 atoms): 13 s on 4 vCPUs (AMD EPYC).", "r²SCAN+rVV10 single point, 21 runs (spin-polarised): from 99 s (24 atoms, 9 k-points, light settings) to 40 min (24 atoms, 64 k-points) on 16 vCPUs, summing to 2.0 h.", "r²SCAN+rVV10 single point, 5 runs (12 atoms, spin-polarised, light settings): from 5.3 min to 7.8 min (both of those: 18 k-points) on 4 vCPUs (Intel Xeon), summing to 32 min.", "r²SCAN+rVV10 relaxation, with its SCF unconverged, 6 runs (spin-polarised): from 1.7 min (12 atoms, 18 k-points) to 17 min (24 atoms, 64 k-points) on 16 vCPUs (Intel Xeon), summing to 34 min.", "r²SCAN+rVV10 relaxation, 3 runs (12 atoms, spin-polarised): from 2.0 min (24 k-points, 2 steps) to 22 min (24 k-points, 15 steps) on 16 vCPUs, summing to 32 min.", "r²SCAN+rVV10 relaxation, 3 runs (spin-polarised, 2 steps): from 4.5 min (12 atoms, 96 k-points) to 9.5 min (12 atoms, 128 k-points) on 32 vCPUs (Intel Xeon), summing to 22 min.", "r²SCAN+rVV10 single point with band energies, 3 runs (12 atoms, spin-polarised): from 4.8 min (128 k-points, bands at 37 k-points) to 12 min (128 k-points, bands at 114 k-points) on 16 vCPUs, summing to 22 min.", "r²SCAN+rVV10+SOC single point with band energies, 2 runs (12 atoms, 18 k-points): 4.3 min (bands at 17 k-points) and 11 min (with a search for the band edges over many further k-points) on 16 vCPUs (Intel Xeon).", "Together these used 73 vCPU-hours."]}}